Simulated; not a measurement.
{"formula": "Li3NiMn3O8", "space_group": "P-1", "property": "relaxed structure and formation energy", "method": {"name": "r²SCAN+U (U = 2.4 eV on Ni and 1.7 eV on Mn)", "program": "dft", "known_error": "On oxides and halides with a U in our tests, it missed measured formation enthalpies by 0.03 eV per atom and volumes by 1% on average. Its competing phases and elements may have used any of our builds. Put on one zero, their energies agreed within 0.13 meV per atom in nine of ten, but about one magnetic run in fifty ended in another state."}, "notes": ["A learned potential took the relaxation's first steps, and DFT finished it. No distortion of lower symmetry was looked for, except any that an order of spins or orbitals brings, so the crystal may be unstable against one.", "The hull is built from a list of measured and predicted phases of these elements, in the same method. Most of those were relaxed by a learned potential and then loosely by DFT, which in a few left the potential's cell as it was.", "The energies of the metals with a U, and of O₂, F₂ and Cl₂, each have a shift that is fitted to measured formation enthalpies.", "A label such as Li1 counts that element's sites, in the structure's order.", "The formation energy is relative to bcc Li, Ni's fitted energy, Mn's fitted energy and O₂'s fitted energy.", "The relaxed crystal is itself among the listed phases, one from the Materials Project.", "In our tests on oxides, the gap in r²SCAN with a U missed measured ones by 0.5 eV on average, and was about as often too wide as too narrow.", "r²SCAN+U can choose the wrong magnetic order, or give one to a crystal that really has none."], "caution": "Some of these results are doubtful; see the notes after them.", "values": {"formation_energy_eV_per_atom": -1.98, "energy_above_hull_meV_per_atom": 41, "band_gap_eV": 0.77, "gap_is_direct": false, "least_direct_gap_eV": 1.32, "density_g_per_cm3": 4.4, "volume_Å3_per_atom": 9.37, "magnetic_order": "ferrimagnetic", "kind_of_order_is_decided_in_this_method": false, "net_moment_μB_per_formula_unit": 8.0, "dimensions_of_bonding": 3, "is_polar": false, "nearest_neighbours_Å": {"Mn–O": 1.9, "Ni–O": 2.03, "Li–O": 2.04}, "neighbours": {"Li1 and Li2": "6 O at 2.04 to 2.16 Å [LiO₆ octahedron, angles 80 to 100°]", "Li3": "6 O (2 at 2.13, 2 at 2.16 and 2 at 2.34 Å) [LiO₆ octahedron, angles 82 to 98°]", "Ni": "6 O (4 at 2.03 and 2 at 2.12 Å) [NiO₆ octahedron, angles 80 to 100°]", "Mn1": "6 O at 1.90 Å [MnO₆ octahedron, angles 84 to 96°]", "Mn2": "6 O (2 at 1.92, 2 at 1.94 and 2 at 2.24 Å) [MnO₆ octahedron, uneven bonds, angles 79 to 101°]", "Mn3": "6 O at 1.93 Å [MnO₆ octahedron, angles 83 to 97°]", "O1 and O3": "2 Mn at 1.90 to 1.93 Å, 1 Ni at 2.03 to 2.12 Å and 2 Li at 2.08 to 2.16 Å", "O2": "3 Mn (1 at 1.90, 1 at 1.93 and 1 at 2.24 Å) and 2 Li at 2.04 and 2.16 Å", "O4": "2 Mn at 1.93 and 1.94 Å, 1 Ni at 2.03 Å and 3 Li (1 at 2.04, 1 at 2.15 and 1 at 2.34 Å)"}, "shortest_distances_of_other_pairs_Å": {"Li–Li": 2.85, "Ni–Mn": 2.85, "Mn–Mn": 2.85, "Li–Ni": 2.89, "Li–Mn": 2.89}, "lowest_mixture_of_other_formulas": [{"formula": "Li2MnO3", "space_group": "C2/m", "share_of_atoms": 0.45, "formation_energy_eV_per_atom": -2.198, "structure_is_from": "the Materials Project"}, {"formula": "Li2NiMn3O8", "space_group": "P4_332", "share_of_atoms": 0.35, "formation_energy_eV_per_atom": -1.968, "structure_is_from": "the Materials Project"}, {"formula": "Mn3O4", "space_group": "I4_1/amd", "share_of_atoms": 0.117, "formation_energy_eV_per_atom": -2.061}, {"formula": "NiO", "space_group": "Fm-3m", "share_of_atoms": 0.083, "formation_energy_eV_per_atom": -1.234, "structure_is_from": "the Materials Project"}], "energy_above_that_mixture_meV_per_atom": 41}, "structure": {"cell": {"a": 5.702, "b": 5.783, "c": 5.848, "alpha": 118.96, "beta": 118.75, "gamma": 90.41}, "sites": [["Li", "1a", 0, 0, 0], ["Li", "1d", 0.5, 0, 0], ["Li", "1g", 0, 0.5, 0.5], ["Ni", "1c", 0, 0.5, 0], ["Mn", "1b", 0, 0, 0.5], ["Mn", "1e", 0.5, 0.5, 0], ["Mn", "1f", 0.5, 0, 0.5], ["O", "2i", 0.2341, 0.2392, 0.9443], ["O", "2i", 0.2371, 0.2089, 0.4774], ["O", "2i", 0.243, 0.7763, 0.495], ["O", "2i", 0.2864, 0.7605, 0.0476]], "relaxed_in": "r²SCAN+U (U = 2.4 eV on Ni and 1.7 eV on Mn)", "before_relaxation": {"source": "a calculated one from the Materials Project", "space_group": "P-1", "cell": {"a": 5.775, "b": 5.885, "c": 5.933, "alpha": 119.46, "beta": 118.86, "gamma": 90.26}, "sites": [["Li", "1a", 0, 0, 0], ["Li", "1d", 0.5, 0, 0], ["Li", "1g", 0, 0.5, 0.5], ["Ni", "1c", 0, 0.5, 0], ["Mn", "1b", 0, 0, 0.5], ["Mn", "1e", 0.5, 0.5, 0], ["Mn", "1f", 0.5, 0, 0.5], ["O", "2i", 0.2361, 0.2412, 0.9477], ["O", "2i", 0.237, 0.209, 0.4785], ["O", "2i", 0.2437, 0.7766, 0.4953], ["O", "2i", 0.2834, 0.758, 0.0431]]}}, "notes_on_the_results": {"notes": ["Through their 6 O, Li1 and Li3 each share edges with 4 Li, 2 Ni and 4 Mn, and corners with 6 Mn. Through its 6 O, Li2 shares edges with 4 Li and 6 Mn, and corners with 6 Ni. Through its 6 O, Ni shares edges with 4 Li and 6 Mn, and corners with 6 Li. Through its 6 O, Mn1 shares edges with 6 Li, 2 Ni and 4 Mn. Through their 6 O, Mn2 and Mn3 each share edges with 4 Li, 2 Ni and 4 Mn, and corners with 6 Li.", "Learned potentials relaxed some other structures of this formula and put them higher, and DFT didn't calculate them, so one may still be lower. The nearest are in space groups C2/m and P6_3mc, and are estimated to lie about 45 and 60 meV per atom higher.", "The magnetic order is undecided, since the lowest states are too close to rank with confidence.", "The gap depends on the order: in r²SCAN+U and on the same k-points, another state, with opposed spins and no net moment, has a gap that is 0.29 eV wider.", "Occupations of the d shells' natural orbitals, out of 1 for each spin, with U = 1.7 eV on Mn and 2.4 eV on Ni: Ni, majority 1.00 × 3, 0.99 × 2 and minority 1.00, 0.99 × 2, 0.17, 0.15; Mn1, majority 1.00, 0.99 × 2, 0.51, 0.49 and minority 0.34, 0.32, 0.13, 0.12, 0.11; Mn2, majority 1.00, 0.99 × 2, 0.98, 0.47 and minority 0.25, 0.15, 0.09, 0.06 × 2; Mn3, majority 1.00, 0.99 × 2, 0.51, 0.50 and minority 0.32, 0.30, 0.13, 0.11 × 2.", "The electrons with a U may settle in several states, and this is the lowest that a search found in this cell.", "The band gap is indirect, from Γ to the zone-boundary point k = (0, 0, 0.5). Both edges of the gap belong to the majority spin. The least direct gap within one spin lies at a point near k = (0.4, 0.37, −0.44). Here k is in the reciprocal axes of the conventional cell."]}, "run_times": {"relaxation_and_ground_state": ["The learned potential PET-OMat, first guess at the structure, which DFT may not use (15 atoms): 7 s on 4 vCPUs (Intel Xeon).", "r²SCAN+U single point, 4 runs (15 atoms, spin-polarised): from 13 s (48 k-points, light settings) to 23 s (4×4×4 k-mesh) on 4 vCPUs (Intel Xeon), summing to 79 s.", "r²SCAN+U single point, 42 runs (spin-polarised): from 7 s (15 atoms, 108 k-points, light settings) to 38 s (15 atoms, 384 k-points) on 16 vCPUs, summing to 14 min.", "r²SCAN+U search for the lowest filling of the orbitals, 2 runs (15 atoms, 3×3×3 k-mesh, spin-polarised, light settings): 30 to 40 s each on 4 vCPUs (Intel Xeon).", "r²SCAN+U relaxation, 3 runs (spin-polarised): from 22 s (30 atoms, 32 k-points, 6 steps) to 36 s (15 atoms, 5×5×5 k-mesh, 9 steps) on 16 vCPUs (Intel Xeon), summing to 83 s.", "r²SCAN+U single point with band energies, 3 runs (15 atoms, 280 k-points, spin-polarised): from 21 s (bands at 52 k-points) to 72 s (bands at 455 k-points) on 16 vCPUs (Intel Xeon), summing to 2.2 min.", "Together these used 4.8 vCPU-hours."]}}